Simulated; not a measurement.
{"formula": "SrMo2(PO4)3", "space_group": "P-1", "property": "phonon spectrum", "method": {"name": "harmonic phonons by finite displacements in r²SCAN+U", "program": "Our DFT code for the forces and phonopy 4.13 for the interpolation, with our own scripts for the force constants and sums", "known_error": "In our tests of r²SCAN, 11 of 136 crystals with a measured structure had an imaginary mode, and in 7 crystals whose lowest mode was at 20i to 73i cm⁻¹, VASP's lay within 9 cm⁻¹ of it."}, "notes": ["The force constants are from frozen waves at 8 distinct wavevectors, on a superlattice that is at least 17 Å across.", "The LO–TO splitting is from Born charges and ε∞ found by perturbation theory in our DFT code with PBEsol+U, on the crystal as relaxed in PBEsol+U, with a U of 4.38 eV on Mo, so the longitudinal modes and the highest frequency are less sure than the rest.", "The optical frequencies at Γ are without the shift of the longitudinal modes.", "The zone's boundary is listed only where a wave doubles the cell.", "The forces are those of its calculated ferrimagnetic order at 0 K.", "The dispersion's lines are in the reciprocal axes of the conventional cell, and run from Γ up to the wave that doubles the primitive cell. A point with * is interpolated, which is least sure for the lowest branches, and can make a real mode imaginary. At ζ = 0 the longitudinal modes have their shift for that direction. Only the lowest and the highest modes are listed, and … stands for the rest.", "A negative frequency is an imaginary one.", "Wavevectors q are in the reciprocal axes of the conventional cell.", "The remaining notes are on the crystal's structure and ground state.", "The gap in r²SCAN+U may be too narrow, but a U on Mo or W can also open a gap in a crystal that is really a metal.", "r²SCAN+U can choose the wrong magnetic order, or give one to a crystal that really has none.", "With a U, an order of the d orbitals can distort a crystal far more than it really does."], "caution": "Some of these results are doubtful; see the notes after them.", "values": {"has_imaginary_modes": true, "most_imaginary_frequency_cm-1": -34, "most_imaginary_at": "q = (1/2, 1/2, 1/2)", "highest_frequency_cm-1": 1239, "optical_frequencies_at_gamma_cm-1": [45, 53, 69, 72, 77, 80, 100, 107, 112, 126, 134, 142, 144, 146, 149, 152, 152, 155, 156, 162, 169, 172, 175, 194, 195, 198, 207, 210, 212, 214, 219, 227, 232, 238, 242, 259, 260, 264, 279, 291, 293, 295, 303, 310, 315, 330, 340, 346, 346, 364, 369, 381, 386, 400, 408, 409, 418, 440, 441, 452, 455, 464, 465, 531, 535, 536, 538, 542, 547, 550, 554, 558, 561, 569, 574, 635, 644, 645, 658, 660, 686, 914, 921, 950, 952, 981, 998, 1011, 1014, 1019, 1024, 1029, 1031, 1036, 1046, 1048, 1060, 1088, 1098, 1103, 1107, 1111, 1174, 1191, 1192], "highest_longitudinal_frequency_at_gamma_cm-1": 1239, "frequencies_at_zone_boundary_cm-1": {"q = (1/2, 1/2, 1/2)": [-34, 46, 55, 61, 70, 76, 79, 79, 90, 91, 97, 104, 106, 119, 125, 127, 128, 136, 152, 154, 164, 165, 171, 179, 187, 189, 194, 195, 198, 200, 204, 207, 210, 220, 221, 240, 243, 248, 259, 262, 279, 281, 291, 296, 304, 313, 313, 320, 334, 334, 345, 348, 356, 370, 389, 392, 395, 403, 411, 417, 442, 446, 452, 456, 460, 467, 531, 536, 541, 541, 546, 551, 553, 558, 559, 561, 566, 569, 645, 647, 655, 656, 664, 673, 916, 929, 958, 967, 990, 1001, 1009, 1017, 1025, 1027, 1034, 1036, 1042, 1042, 1048, 1057, 1096, 1098, 1109, 1110, 1141, 1179, 1194, 1218], "q = (0, 1/2, 0)": [-29, 50, 55, 62, 65, 72, 75, 79, 92, 93, 98, 103, 104, 115, 127, 129, 130, 142, 148, 154, 163, 169, 173, 176, 180, 188, 190, 191, 199, 202, 205, 208, 212, 213, 229, 241, 248, 253, 260, 269, 275, 277, 289, 299, 303, 309, 312, 319, 330, 337, 346, 347, 358, 369, 385, 392, 395, 402, 413, 417, 443, 450, 453, 455, 456, 464, 535, 535, 541, 543, 546, 546, 552, 558, 560, 564, 565, 570, 645, 647, 656, 657, 661, 672, 915, 923, 950, 964, 982, 1002, 1007, 1017, 1024, 1029, 1035, 1041, 1042, 1042, 1053, 1063, 1092, 1097, 1107, 1114, 1143, 1171, 1193, 1227], "q = (1/2, 0, 1/2)": [-27, 46, 57, 59, 65, 72, 77, 79, 91, 94, 98, 103, 109, 121, 126, 127, 128, 137, 150, 152, 166, 166, 175, 178, 184, 186, 187, 196, 197, 198, 207, 209, 210, 214, 228, 238, 252, 254, 261, 270, 275, 280, 285, 297, 306, 307, 315, 318, 325, 341, 345, 345, 361, 365, 387, 394, 402, 402, 412, 413, 442, 447, 451, 457, 462, 464, 532, 537, 538, 545, 548, 548, 555, 555, 556, 559, 563, 574, 645, 647, 656, 657, 664, 670, 921, 946, 953, 956, 978, 1006, 1014, 1014, 1022, 1028, 1033, 1034, 1040, 1043, 1054, 1062, 1095, 1096, 1102, 1119, 1141, 1171, 1208, 1209], "q = (0, 0, 1/2)": [23, 31, 31, 49, 74, 85, 89, 98, 100, 108, 113, 113, 113, 116, 117, 135, 138, 144, 145, 151, 160, 162, 163, 173, 179, 182, 191, 194, 198, 200, 215, 216, 218, 226, 227, 232, 236, 238, 245, 255, 262, 266, 290, 295, 303, 309, 313, 316, 329, 338, 341, 342, 383, 388, 391, 396, 397, 404, 407, 441, 446, 447, 448, 450, 467, 468, 535, 537, 538, 539, 546, 547, 549, 556, 559, 563, 565, 570, 648, 652, 652, 653, 667, 674, 919, 924, 948, 952, 978, 1005, 1008, 1011, 1026, 1028, 1033, 1038, 1044, 1047, 1052, 1067, 1099, 1100, 1105, 1110, 1136, 1153, 1218, 1228], "q = (1/2, 1/2, 0)": [33, 51, 51, 59, 61, 74, 84, 89, 92, 94, 95, 106, 112, 113, 124, 135, 140, 146, 154, 158, 164, 168, 169, 179, 183, 189, 194, 196, 199, 203, 209, 213, 213, 219, 223, 224, 235, 238, 241, 246, 259, 276, 297, 302, 307, 309, 313, 323, 332, 333, 352, 362, 364, 367, 392, 393, 407, 407, 410, 417, 443, 446, 450, 454, 463, 463, 536, 539, 539, 540, 545, 547, 554, 557, 558, 561, 567, 570, 645, 647, 650, 657, 658, 676, 917, 922, 957, 971, 998, 1005, 1007, 1016, 1024, 1028, 1033, 1035, 1037, 1049, 1054, 1058, 1097, 1098, 1110, 1111, 1162, 1164, 1196, 1204], "q = (0, 1/2, 1/2)": [34, 43, 46, 64, 64, 72, 87, 87, 95, 97, 98, 109, 109, 113, 123, 136, 140, 148, 154, 158, 159, 165, 166, 174, 176, 184, 192, 199, 201, 204, 210, 215, 216, 220, 222, 236, 241, 242, 247, 249, 257, 267, 289, 296, 306, 313, 316, 321, 330, 344, 350, 356, 364, 366, 388, 397, 401, 409, 414, 414, 444, 449, 450, 452, 461, 464, 531, 534, 541, 544, 548, 549, 555, 555, 559, 565, 566, 566, 643, 647, 651, 658, 662, 675, 920, 922, 955, 961, 983, 1002, 1012, 1018, 1027, 1028, 1029, 1032, 1042, 1044, 1059, 1059, 1098, 1100, 1108, 1117, 1168, 1169, 1195, 1200], "q = (1/2, 0, 0)": [38, 47, 52, 59, 61, 73, 83, 90, 92, 94, 96, 107, 109, 111, 122, 140, 142, 154, 158, 160, 164, 168, 168, 174, 181, 185, 188, 194, 198, 200, 208, 212, 215, 221, 225, 229, 232, 244, 249, 249, 264, 268, 293, 303, 305, 308, 315, 321, 324, 340, 353, 358, 365, 365, 392, 392, 407, 411, 412, 415, 445, 445, 454, 455, 459, 460, 529, 539, 541, 545, 547, 549, 551, 556, 556, 558, 565, 575, 644, 647, 649, 655, 662, 677, 925, 927, 956, 960, 984, 999, 1012, 1012, 1021, 1032, 1034, 1038, 1042, 1048, 1050, 1059, 1094, 1095, 1105, 1115, 1163, 1170, 1199, 1206]}, "dispersion_cm-1": {"(ζ, 0, 0)": {"ζ = 0": [0, 0, 0, 46, 56, 72, 73, 78, 80, 101, 107, 113, 126, 134, 142, 144, 148, "…", 1111, 1149, 1179, 1191, 1210], "ζ = 1/4*": [37, 38, 46, 54, 56, 67, 77, 82, 85, 95, 102, 113, 119, 121, 133, "…", 1114, 1154, 1176, 1195, 1208], "ζ = 1/2": [38, 47, 52, 59, 61, 73, 83, 90, 92, 94, 96, 107, 109, 111, 122, "…", 1115, 1163, 1170, 1199, 1206]}, "(0, ζ, 0)": {"ζ = 0": [0, 0, 0, 45, 58, 72, 72, 80, 80, 100, 107, 113, 126, 134, 142, 144, 146, "…", 1111, 1132, 1179, 1191, 1223], "ζ = 1/4*": [17, 40, 46, 52, 61, 69, 76, 88, 91, 98, 101, 108, 111, 122, 127, "…", 1113, 1139, 1175, 1193, 1225], "ζ = 1/2": [-29, 50, 55, 62, 65, 72, 75, 79, 92, 93, 98, 103, 104, 115, 127, "…", 1114, 1143, 1171, 1193, 1227]}, "(0, 0, ζ)": {"ζ = 0": [0, 0, 0, 45, 53, 69, 72, 77, 80, 100, 107, 112, 126, 134, 142, 144, 147, "…", 1108, 1111, 1179, 1191, 1239], "ζ = 1/4*": [26, 29, 49, 51, 60, 67, 69, 87, 90, 94, 107, 108, 124, 132, 136, "…", 1109, 1114, 1173, 1202, 1236], "ζ = 1/2": [23, 31, 31, 49, 74, 85, 89, 98, 100, 108, 113, 113, 113, 116, 117, "…", 1110, 1136, 1153, 1218, 1228]}}, "density_of_states": {"bin_width_cm-1": 100, "percent_of_modes": [9, 17, 14, 11, 9, 11, 6, 0, 0, 5, 12, 5, 1], "percent_imaginary": 0.2}, "mean_frequency_cm-1": null, "zero_point_energy_meV_per_atom": null, "vibrational_entropy_J_per_K_mol_atoms": null, "isochoric_heat_capacity_J_per_K_mol_atoms": null}, "structure": {"cell": {"a": 8.557, "b": 8.59, "c": 9.138, "alpha": 62.22, "beta": 89.88, "gamma": 60.33}, "sites": [["Sr", "1a", 0, 0, 0], ["Sr", "1f", 0.5, 0, 0.5], ["Mo", "2i", 0.1462, 0.7071, 0.4432], ["Mo", "2i", 0.3534, 0.2961, 0.0561], ["P", "2i", 0.039, 0.5019, 0.252], ["P", "2i", 0.2465, 0.7912, 0.7527], ["P", "2i", 0.459, 0.7875, 0.251], ["O", "2i", 0.0057, 0.3826, 0.4239], ["O", "2i", 0.1025, 0.0036, 0.7353], ["O", "2i", 0.1035, 0.6327, 0.2715], ["O", "2i", 0.1348, 0.3392, 0.9039], ["O", "2i", 0.1861, 0.807, 0.5848], ["O", "2i", 0.2019, 0.326, 0.2376], ["O", "2i", 0.2452, 0.6211, 0.9129], ["O", "2i", 0.2619, 0.8339, 0.2732], ["O", "2i", 0.389, 0.4143, 0.584], ["O", "2i", 0.4383, 0.7635, 0.7595], ["O", "2i", 0.4628, 0.7779, 0.0891], ["O", "2i", 0.4683, 0.9681, 0.2361]], "relaxed_in": "r²SCAN+U (U = 2.7 eV on Mo)", "starting_structure": "a calculated one from the Materials Cloud three-dimensional crystals database, as copied in the data set Massive Atomic Diversity"}, "ground_state": {"method": "r²SCAN+U", "program": "our DFT code", "energy_above_hull_meV_per_atom": 0, "magnetic_order": "ferrimagnetic"}, "notes_on_the_results": {"notes": ["There are imaginary modes at 3 of the 8 wavevectors that were calculated. The lowest calculated mode is 34i cm⁻¹ at q = (1/2, 1/2, 1/2). It has 50% of its kinetic energy on Sr, 36% on O and 12% on Mo. Sr moves furthest. So the crystal would distort at 0 K, unless zero-point motion prevents it. Heat can make such a structure stable, which harmonic phonons can't show.", "The sums over the modes don't count as values, since they need every mode to be real. With every imaginary mode, which is 0.2% of all, taken as a real one of the same size, the sums over the zone give a mean frequency of 477 cm⁻¹, a zero-point energy of 88.7 meV per atom, and at 298 K an entropy of 18.1 and a heat capacity of 16.5 J/(K·mol of atoms). The lowest gap in the spectrum runs from 468 to 529 cm⁻¹.", "Its d or f orbitals are ordered, and how its modes split depends on which of their states the search found.", "The remaining notes are on the crystal's structure and ground state.", "The crystal's relaxation began in space group R-3c with 36 atoms in the primitive cell, and didn't keep that symmetry.", "Against the structure on which the magnetic orders were first compared, the lowest one's relaxation strains the crystal by up to 1.7% and shifts atoms by up to 0.31 Å."]}, "run_times": {"this_property": ["Our DFT code, r²SCAN+U single point, 502 runs (spin-polarised): from 2.0 min (72 atoms, 32 k-points) to 10 min (144 atoms, 16 k-points) on 16 vCPUs (AMD EPYC), summing to 44 h.", "Our DFT code, PBEsol+U single point, 4 runs (spin-polarised): from 24 s (72 atoms, 12 k-points) to 89 s (72 atoms, 48 k-points) on 16 vCPUs (AMD EPYC), summing to 3.1 min.", "Our DFT code, PBEsol+U search for the lowest filling of the orbitals (72 atoms, 4 k-points, spin-polarised, light settings): 3.7 min on 16 vCPUs (AMD EPYC).", "Our DFT code, PBEsol+U relaxation (72 atoms, 12 k-points, spin-polarised, 11 steps): 1.7 min on 16 vCPUs (AMD EPYC).", "Our DFT code, PBEsol+U single point with band energies, 2 runs (36 atoms, 100 k-points, spin-polarised): 73 s (bands at 82 k-points) and 78 s (bands at 120 k-points) on 16 vCPUs (AMD EPYC).", "Our DFT code, PBEsol+U DFPT permittivity and Born charges with their ground state (36 atoms, 48 k-points, 4×4×4 k-mesh for the field's response in a reduced basis, spin-polarised): 12 min on 16 vCPUs (AMD EPYC).", "phonopy, phonon spectrum and thermal properties from given force constants (36 atoms): 85 s on 4 vCPUs (Intel Xeon).", "phonopy, phonon density of states from given force constants (36 atoms): 22 s on 4 vCPUs (Intel Xeon).", "phonopy, phonon dispersion from given force constants (36 atoms): 2 s on 4 vCPUs (Intel Xeon).", "Together these used 712 vCPU-hours."]}}